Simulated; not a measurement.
{"formula": "ScNiGa2", "space_group": "Cmcm", "property": "phonon-limited electrical resistivity", "method": {"name": "Harmonic phonons and their coupling to the electrons by linear response in r²SCAN, without spin–orbit coupling, and then the Boltzmann equation, whose result our own script scales to the converged plasma energy", "program": "dft", "known_error": "In our tests it gave 0.35 to 1.6 times the measured resistivities of 37 compounds, and typically 0.85 times."}, "notes": ["The mesh of phonons stands for a supercell 11 Å wide. The electrons' smearing of 0.4 eV, with which the phonons were calculated, can hide a weak charge-density wave. For the sums over the Fermi surface, the phonons and their coupling were interpolated onto a much denser mesh.", "The resistivity that is given without an axis is the inverse of the conductivity's mean over directions, the mean free path is a mean too, and the plasma energy a root mean square.", "In our tests on 20 superconductors, λ in r²SCAN was typically 1.5 times the value inferred from experiment."], "caution": "Some of these results are doubtful; see the notes after them.", "structure": {"cell": {"a": 4.007, "b": 9.518, "c": 6.415}, "sites": [["Sc", "4c", 0, 0.0749, 0.25], ["Ni", "4c", 0, 0.7931, 0.25], ["Ga", "8f", 0, 0.3619, 0.0504]], "relaxed_in": "r²SCAN", "starting_structure": "a measured one from the Crystallography Open Database"}, "values": {"resistivity_300K_microohm_cm": 20, "resistivity_by_axis_300K_microohm_cm": {"a": 14, "b": 23, "c": 25}, "resistivity_rise_300K_percent_per_K": 0.37, "resistivity_77K_microohm_cm": 2.8, "resistivity_of_8nm_wire_along_best_of_three_axes_300K_microohm_cm": 25, "current_weighted_mean_free_path_300K_nm": 8.5, "drude_lifetime_300K_fs": 15, "electronic_thermal_conductivity_by_wiedemann_franz_300K_W_per_m_K": 38, "plasma_energy_eV": 4.1, "plasma_energy_by_axis_eV": {"a": 4.9, "b": 4.0, "c": 3.4}, "root_mean_square_fermi_speed_1e6_m_per_s": 0.51, "states_of_both_spins_at_fermi_level_per_eV_per_atom": 0.38, "electron_phonon_coupling_lambda": 0.28, "transport_electron_phonon_coupling": 0.3, "phonon_energy_below_which_half_of_the_transport_coupling_lies_meV": 18, "phonon_energy_below_which_half_of_the_resistivity_at_77K_lies_meV": 16}, "ground_state": {"method": "r²SCAN", "program": "dft", "energy_above_hull_meV_per_atom": 0, "magnetic_order": "none"}, "notes_on_the_results": {"notes": ["In μΩ cm, the resistivity is 1207 times the transport coupling, λ_tr, over the square of the plasma energy in eV, times 0.95 for how fully 300 K excites the phonons, and times 0.98 for the rest: the current favours the states that scatter least, and the bands change within kT of the Fermi level. The rise with temperature and the value at 77 K are by Ziman's formula, which at 77 K lay 10 to 80% above the full Boltzmann equation in our tests.", "The wire is a square one along a, the best of three directions at right angles, whose walls scatter every electron diffusely. Wires in other directions may differ: in our two tests on cubic metals, they gave up to 7% more in NiAl, and about twice as much in ReO₃.", "The mean free path isn't scaled to the converged plasma energy, and its convergence with the mesh for the Fermi surface wasn't checked. With an eighth of the points on the mesh for the Fermi surface, the resistivity comes out within 1%, and the wire's differs by under 1%. The full mesh's density of states is within 3% of the converged one. The phonons' own mesh wasn't refined. At q = (0, 0, 0.5), q = (0, 1, 0.5) and q = (0.5, 0.5, 0) in the reciprocal axes of the cell that is given, where a distortion would double the primitive cell, the phonons are merely interpolated, so an instability there could be missed."]}, "run_times": {"this_property": ["r²SCAN single point, 2 runs (8 atoms): 3 s (72 k-points) and 36 s (800 k-points) on 4 vCPUs.", "r²SCAN relaxation (8 atoms, 288 k-points, 4 steps): 19 s on 4 vCPUs (Intel Xeon 6975P-C).", "r²SCAN DFPT electron–phonon coupling with its ground state, Boltzmann resistivity and Eliashberg equations (8 atoms, 324 k-points, 12-point q-mesh, 6,144-point fine k- and q-mesh): 41 min on 60 vCPUs (Intel Xeon).", "Together these used 41 vCPU-hours."]}}